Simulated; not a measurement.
{"formula": "Zn2TeSe", "space_group": "Cm", "property": "point defect", "of": {"defect": "Te vacancy", "site": ["Te", "2a", 0.6761, 0, 0.54]}, "method": {"name": "DD-RSH-CAM supercell at one k-point, with the atoms held where r²SCAN+rVV10 left them after a search in PBEsol, and corrected for its size", "program": "VASP 6.6.1, with our DFT code for the band gap and the permittivities, and pydefect 0.10.1 for the correction", "known_error": "Seven anion vacancies' levels were 0.2 eV from measured ones on average."}, "notes": ["Charges from +2 to −4 were calculated, in a supercell of 48 atoms whose images lie 11.0 Å apart. There, at one mean-value k-point, away from Γ, VASP relaxed 22 defect structures with PBEsol, and then, with r²SCAN+rVV10, the best at each charge that the defect held. A relaxation stops, often at its first step in the second functional, once it is predicted to gain under 4 meV more in the first or 8 meV in the second, and that gain is counted. One that runs out of steps may have up to 50 meV left. The size correction (after Kumagai and Oba) uses a static permittivity of 9.9 to 10.1 by axis. Of two sites it is on the one that is lowest at a charge of +2, by 0.01 eV in PBEsol. Its other charges were started only there, and on another site its levels may differ.", "Only the nearest neighbours are listed, so longer bonds may be left out.", "The remaining notes are on the crystal's structure and ground state.", "The gap in r²SCAN+rVV10 is typically 20 to 30% too narrow, by our tests.", "With spin–orbit coupling a gap in r²SCAN+rVV10 is usually too narrow, so it needn't be nearer the real one than the gap without."], "caution": "Some of these results are doubtful; see the notes after them.", "values": {"host_band_gap_eV": 2.59, "stable_charges": [2, 0, -2], "further_charges_may_be_stable": true, "transition_levels": [{"charges": "+2/0", "above_valence_band_eV": 1.21, "below_conduction_band_eV": 1.39}, {"charges": "0/-2", "above_valence_band_eV": 2.09, "below_conduction_band_eV": 0.5}]}, "structure": {"cell": {"a": 13.736, "b": 4.154, "c": 7.17, "beta": 100.22}, "sites": [["Zn", "2a", 0, 0, 0], ["Zn", "2a", 0.2363, 0, 0.7482], ["Zn", "2a", 0.4827, 0, 0.4668], ["Zn", "2a", 0.7463, 0, 0.2215], ["Te", "2a", 0.4301, 0, 0.8009], ["Te", "2a", 0.6761, 0, 0.54], ["Se", "2a", 0.1819, 0, 0.0543], ["Se", "2a", 0.9276, 0, 0.2906]], "relaxed_in": "r²SCAN+rVV10", "starting_structure": "a calculated one from the Alexandria database"}, "ground_state": {"method": "r²SCAN+rVV10", "program": "our DFT code", "energy_above_hull_meV_per_atom": 18, "magnetic_order": "none"}, "notes_on_the_results": {"notes": ["VASP then ran DD-RSH-CAM on eight of the defect's structures and on the perfect cell, with the atoms held. Those are the states that were stable in r²SCAN or might become so, and the hybrid hasn't tested any other charge. The valence-band top is the perfect cell's highest level, moved by r²SCAN's step from its k-point to the true top, and the gap of 2.6 eV is DD-RSH-CAM's by our DFT code. These values leave out spin–orbit coupling, which narrows the ground state's gap by 0.17 eV. DD-RSH-CAM's share of exact exchange falls from 100% at short range to 14% at long range, which is the inverse of the crystal's electronic permittivity, and is half way between at 0.4 Å.", "As the Fermi level rises through the gap, the defect's charge goes from +2 to 0, then −2. (+2/0) lies 1.21 eV above the valence-band top and 1.39 eV below the conduction-band bottom. It takes more than one electron at once (negative U), and there the charge +1 lies 0.47 eV higher. (0/−2) lies 2.09 eV above the valence-band top and 0.50 eV below the conduction-band bottom. It takes more than one electron at once (negative U), and there the charge −1 lies 0.22 eV higher.", "Counting from the valence-band top, the study from r²SCAN+rVV10's energies, in HSE06's gap of 2.1 eV, has (+2/0) at 0.90 eV; (0/−2) at 1.62 eV. That puts (+2/0) 1.21 eV and (0/−2) 0.48 eV below HSE06's conduction-band bottom.", "At a charge of +2, its 4 nearest Zn (at first 2.61 to 2.63 Å away) move about 0.5 Å outwards. At a charge of 0, its 4 nearest Zn (at first 2.61 to 2.63 Å away) move by up to 0.4 Å outwards and 0.7 Å inwards. At a charge of −2, one Zn atom nearby moves 1.4 Å towards the site, and then has 1 Zn at 2.43 Å and 2 Te at 2.74 to 2.85 Å, while one other Zn atom moves 1.3 Å towards the site.", "The study in r²SCAN has these doubts, which the hybrid hasn't tested. With the Fermi level at the conduction-band bottom, Se on Te's site and a distant vacancy of Se together cost 0.5 eV less, so there this vacancy may turn into such a pair.", "Another form of this crystal is 4 meV per atom lower, so this one may be unstable to a distortion that this supercell can't hold."]}, "run_times": {"this_property": ["Our DFT code, r²SCAN DFPT permittivity and Born charges with their ground state (8 atoms, 80 k-points, 480-point k-mesh for the density and further k-points of its own for the field's response): 91 s on 16 vCPUs (AMD EPYC).", "Our DFT code, RPA@r²SCAN dielectric matrix at one q-point with its ground state (8 atoms, 4 k-points, 840 empty bands, 150 eV screening cutoff): 21 s on 16 vCPUs (AMD EPYC).", "Our DFT code, DD-RSH-CAM single point (8 atoms, 64 k-points): 2.0 min on 16 vCPUs (AMD EPYC).", "Our DFT code, DD-RSH-CAM's screened stand-in single point with band energies (8 atoms, 64 k-points, bands at 1 k-point): 2.3 min on 16 vCPUs (AMD EPYC).", "Our DFT code, r²SCAN single point, 2 runs (8 atoms): 9 s (60 k-points) and 20 s (192 k-points) on 4 vCPUs (AMD EPYC).", "Our DFT code, r²SCAN single point with band energies, 4 runs (8 atoms): from 11 s (60 k-points, bands at 15 k-points) to 27 s (60 k-points, bands at 108 k-points) on 4 vCPUs (AMD EPYC), summing to 63 s.", "Our DFT code, HSE06 single point with band energies (8 atoms, 64 k-points, bands at 1 k-point): 72 s on 16 vCPUs (AMD EPYC).", "Our DFT code, r²SCAN DFPT Γ-point phonons, permittivity and Born charges with their ground state (8 atoms, 80 k-points, 480-point k-mesh for the density and further k-points of its own for the field's response): 2.2 min on 16 vCPUs (AMD EPYC).", "pydefect, finite-size charge corrections, 34 runs: 1 to 4 s each on 4 vCPUs, summing to 78 s.", "Its runs, timed or not, include those on the perfect crystal, and the semilocal search for the defect's structures."]}}